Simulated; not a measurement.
{"formula": "K2Bi2US6", "space_group": "C2/m", "property": "magnetic ground state among collinear orders", "method": {"name": "r²SCAN+rVV10", "program": "dft", "known_error": "On compounds of Ce, Yb and the actinides in our tests, it told rightly whether a magnet has a net moment or is an antiferromagnet in 29 of 41, and gave moments to 30 of 43 that have no magnetic order. Its competing phases and elements may have used any of our builds. Put on one zero, their energies agreed within 0.13 meV per atom in nine of ten, but about one magnetic run in fifty ended in another state."}, "notes": ["The moments are spins alone, and a site's is that within a sphere whose radius is about 0.4 of its atom's shortest bond.", "A label such as S1 counts that element's sites, in the structure's order.", "The values with spin–orbit coupling rest on a further run, with no atom moved and the spins started along c. All the others leave it out. A small change in an actinide's spin doesn't show that the coupling matters little.", "A partly filled 5f shell has several states in r²SCAN, and a calculation can end in one that is up to 0.1 eV per atom above the lowest, with another gap and another ranking of the magnetic orders.", "The moments on uranium are the spins alone, without the orbital moment, which opposes the spin and is usually as large or larger. The real moments on uranium, and their order, may be quite different, or they may vanish.", "r²SCAN puts the filled 5f levels of uranium too high and the empty ones too low, so the real gap may be much wider than r²SCAN's.", "The ground state's two gaps alone don't show whether spin–orbit coupling has inverted the bands.", "With spin–orbit coupling a gap in r²SCAN+rVV10 is usually too narrow, unless the bands are inverted, so it needn't be nearer the real one than the gap without."], "caution": "Some of these results are doubtful; see the notes after them.", "values": {"magnetic_order": "antiferromagnetic", "kind_of_order_is_decided_in_this_method": true, "net_moment_μB_per_formula_unit": 0.0, "site_moments_μB": {"U": [1.91, -1.91], "S1": [0.04, -0.04]}, "with_spin_orbit": {"sizes_of_spin_moments_μB": {"U": 1.77}}, "without_it_on_the_same_k_points": {"sizes_of_spin_moments_μB": {"U": 1.91}}, "list_of_orders": [{"order": "the ground state's order (spins opposed in all of the U–U pairs at 7.03 Å, none at 7.07 Å and none at 7.77 Å)", "energy_meV_per_magnetic_atom": -0.9}, {"order": "spins opposed in all of the U–U pairs at 7.03 Å, none at 7.07 Å and all at 7.77 Å", "energy_meV_per_magnetic_atom": -0.9}, {"order": "spins opposed in half of the U–U pairs at 7.03 Å, all at 7.07 Å and none at 7.77 Å", "energy_meV_per_magnetic_atom": -0.8}, {"order": "spins opposed in half of the U–U pairs at 7.03 Å, all at 7.07 Å and all at 7.77 Å", "energy_meV_per_magnetic_atom": -0.8}, {"order": "parallel spins", "energy_meV_per_magnetic_atom": 0}]}, "structure": {"cell": {"a": 7.071, "b": 12.147, "c": 7.772, "beta": 108.03}, "sites": [["K", "4g", 0, 0.1709, 0], ["Bi", "4h", 0, 0.3318, 0.5], ["U", "2c", 0, 0, 0.5], ["S", "4i", 0.2483, 0, 0.2964], ["S", "8j", 0.2322, 0.1624, 0.7056]], "relaxed_in": "r²SCAN+rVV10", "starting_structure": "a calculated one from the Alexandria database"}, "ground_state": {"method": "r²SCAN+rVV10", "program": "dft", "energy_above_hull_meV_per_atom": 9}, "notes_on_the_results": {"notes": ["By their coarse meshes of k-points, the list's energies can be several meV off.", "Spins are opposed in all of the U–U pairs at 7.03 Å and in none at 7.07 Å. The spins form alternating (010) layers, 6.1 Å apart. With its spins parallel, the net moment is 2.00 μB per formula unit, which counts the spin outside the spheres too. The spins lie 7.0 Å or more apart and hardly couple, so they would be paramagnetic at all but the lowest temperatures.", "This is the lowest state found from seven collinear starts. The list's distances and energies, per U, are from rougher runs with fewer k-points, on the structure relaxed from parallel spins. With the full k-points, and relaxed only where that promised a gain, this state lies 0.9 meV per U below parallel spins. Relaxing this order promised next to no gain, so its structure is the one to which the parallel start relaxed. The list leaves out further states, from 0.0 up."]}}